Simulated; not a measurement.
{"step": "NH* → H* + N*", "covered_by": "NH*, 6 in the cell, or 5.8 a nm²", "face": "Ir(111)", "about": "Part of a network of reactions for the thermal atomic layer deposition of Ir on itself. The slab was cut from the crystal at rev-vdW-DF2's lattice (a = 3.859 Å), and is 11.1 Å thick, with its lowest 67% of atoms held. In rev-vdW-DF2's tests of this slab with Cl, CO and an adatom, a finer k-mesh than the energies' moved an energy of adsorption by up to 0.02 eV (1.0%), a wider cell (where the site was the same) by 0.05 eV (2.3%), and more held layers by 0.06 eV (2.9%), where the percentages are of those energies' mean size.", "method": "Plane-wave PAW DFT in our DFT code. rev-vdW-DF2 made the structures and vibrations, from starts that learned potentials proposed, and r²SCAN+rVV10, optB88-vdW and RPBE are single points on those structures. optB88-vdW is close kin to rev-vdW-DF2, so their agreement shows little. RPBE has no dispersion, so it binds large fragments too weakly, to the slab and to each other. A star marks what is adsorbed. Energies are electronic, with no zero-point energy unless they say so. PET-MAD ran with D3 dispersion. The slab is Ir96, with its lowest 64 atoms held, in a cell of 1.03 nm² by 27.5 Å, with a dipole correction. Its k-mesh is 2×2 shifted for structures and 3×3 shifted for energies, which are extrapolated from a Gaussian smearing of 0.2 eV. Each energy had a search for lower electronic states. rev-vdW-DF2's also tested for a magnet, and the other methods have spin only where it found one. In a bond or a structure the slab's atoms are marked (s) and the layer's (l), and z is from the slab's highest atom under the layer alone. Atoms count as bonded within 1.22 times the sum of their covalent radii plus 0.1 Å, and hollows of different stacking aren't told apart. Wavenumbers are with the slab held still, so by the reduced mass the stretch of a bond to one of its atoms is too low, by up to about half where that atom is much the lighter. The layer is held still too, so the stretch of a heavy atom's bond to one of its light atoms can be several times too low. The layer's copies are spectators, and whatever the equation names is added to them. Every structure has that same count, which stay whole on the slab but are arranged anew, and its energy is taken against the layer alone, as its own search arranged it, which needn't be the lowest way. What is added can squeeze the spectators into the rest of a small cell, which can cost more than on a wide face at this coverage. Only a metal atom that is added, bare or in a complex, may bond to spectators, and not if one of its ligands is their like. Any other bond to one counts as another species, and so as another step. Whether such a layer would form, or last at a process's temperature, isn't tested here. Each reactant and product is at its lowest found, in a cell of its own with the whole layer.", "the_layer_alone_in_rev-vdW-DF2": {"copies_by_their_bonds": {"N to 3 Ir": 6}}, "search": "The learned potential PET-MAD began 18 scans and 40 guesses with the bonds half made, tried tops in 80 further arrangements of the spectators, and refined the lowest. DFT tried 3 of its lowest paths, and a lower one may exist. Moves between sites, of the spectators too, are taken to be faster than the step.", "known_errors": ["Against 15 barriers of small molecules on Ru, Rh, Ir and NiAl, derived from measurements (three are those of functionals that match molecular beams, one of them RPBE), the mean absolute error was 0.41 eV (46% of the mean size) in rev-vdW-DF2, 0.50 (55%) in r²SCAN+rVV10, 0.35 (39%) in optB88-vdW and 0.16 (18%) in RPBE. On average rev-vdW-DF2 put the 7 from the gas 0.56 eV (77%) too low, the 5 splittings on the surface 0.29 eV (31%) too low and the 3 recombinations 0.28 eV (22%) too high. In rev-vdW-DF2, 29 differences between them of over 0.2 eV (0.87 on average) were 58% off, and 86% had the right sign. So rev-vdW-DF2 missed our pass mark (0.2 eV and 25%, with differences under 50% off and 85% right in sign). RPBE met it. Trends between faces are barely tested. No measured case had a halogen, a precursor or a large ligand, or was on Mo or a silicide.", "That check is of clean faces. Among spectators only two values were checked, water's binding among O on Ru and CO's barrier to burning among O on Rh (with 0.44 of a layer, against the measured 0.5), and the mean absolute error was 0.18 eV (20% of the mean size) in rev-vdW-DF2, 0.33 (37%) in r²SCAN+rVV10, 0.18 (21%) in optB88-vdW and 0.27 (30%) in RPBE. These are too few for a pass.", "A lower arrangement may exist. A fragment that is no step's reactant has seldom had such a start.", "Of 161 random states and tops on covered faces, a search twice as long from another seed found one lower by over 0.1 eV for 29 (18%), by 1.12 eV at most, and only a higher one for 25. It found one for 1 of the 2 that had none.", "In 14 random cases with no spin in the narrower cells, VASP's r²SCAN+rVV10 gave the saddles' heights over their two ends within 0.008 eV of this program's on average (1.0% of their mean size), and 0.04 eV at worst."], "outcome": "The top is a saddle that was converged on DFT's forces, with a negative curvature along its mode. DFT relaxations from its two sides gave the structures before and after it. Those could stop at 0.05 eV/Å, so either may be a shelf and no true minimum.", "top_above_the_reactants_eV": {"covered": {"rev-vdW-DF2": 0.96, "r²SCAN+rVV10": 0.98, "optB88-vdW": 0.99, "RPBE": 0.98, "range": "0.03 eV, 3% of their mean size (0.03 eV without RPBE)"}, "clean": {"rev-vdW-DF2": 1.19, "r²SCAN+rVV10": 1.21, "optB88-vdW": 1.24, "RPBE": 1.2}}, "top_above_the_products_eV": {"covered": {"rev-vdW-DF2": 0.96, "r²SCAN+rVV10": 1.02, "optB88-vdW": 0.97, "RPBE": 0.97, "range": "0.06 eV, 6% of their mean size (0.06 eV without RPBE)"}, "clean": {"rev-vdW-DF2": 0.99, "r²SCAN+rVV10": 1.06, "optB88-vdW": 1.01, "RPBE": 0.97}}, "reaction_energy_eV": {"covered": {"rev-vdW-DF2": 0.0, "r²SCAN+rVV10": -0.04, "optB88-vdW": 0.01, "RPBE": 0.0, "range": "0.05 eV, of values near zero (0.05 eV without RPBE)", "signs": "too near zero to tell"}, "clean": {"rev-vdW-DF2": 0.21, "r²SCAN+rVV10": 0.14, "optB88-vdW": 0.23, "RPBE": 0.23}}, "rise_of_the_top_from_the_clean_face_eV": {"rev-vdW-DF2": 0.65, "r²SCAN+rVV10": 0.64, "optB88-vdW": 0.64, "RPBE": 0.72, "range": "0.08 eV, 12% of their mean size (0.01 eV without RPBE)", "signs": "agree"}, "rates": {"about": "By transition-state theory, at kT/h over the highest in free energy of the top and the two sides, with no tunnelling, diffusion or count of equivalent paths. Where two fragments meet, a constant is per site, and is to be multiplied by both coverages. The adsorbate's atoms vibrate harmonically on a rigid slab, with imaginary modes and those under 50 cm⁻¹ raised to that, which understates the entropy of what is loosely bound. They leave out the layer's own vibrations and the entropy of its arrangements.", "°C": [200, 300, 400], "forward": {"rev-vdW-DF2_zero_point_change_to_the_top_eV": -0.16, "rev-vdW-DF2_prefactor_over_the_top_at_300_°C_per_s": "1.2e+13", "log10_rate_constant_per_s": {"rev-vdW-DF2": [4.5, 6.0, 7.1], "r²SCAN+rVV10": [4.2, 5.8, 7.0], "optB88-vdW": [4.2, 5.8, 6.9], "RPBE": [4.3, 5.9, 7.0], "range": [0.3, 0.2, 0.2], "range_without_RPBE": [0.3, 0.2, 0.2]}}, "backward": {"rev-vdW-DF2_zero_point_change_to_the_top_eV": -0.05, "rev-vdW-DF2_prefactor_over_the_top_at_300_°C_per_s": "9.6e+12", "log10_rate_constant_per_s": {"rev-vdW-DF2": [3.3, 5.0, 6.3], "r²SCAN+rVV10": [2.6, 4.5, 5.8], "optB88-vdW": [3.1, 4.9, 6.1], "RPBE": [3.1, 4.9, 6.1], "range": [0.7, 0.5, 0.5], "range_without_RPBE": [0.7, 0.5, 0.5]}}}, "in_rev-vdW-DF2": {"apart": {"NH*": "N to 3 Ir", "H*": "H to 1 Ir", "N*": "N to 3 Ir"}, "along_the_path": {"before": {"eV_against_the_top_on_the_structures_mesh": -0.96, "parting_N1–H2_Å": 1.02, "bonded": "N to 3 Ir"}, "top": {"eV_against_the_top_on_the_structures_mesh": 0.0, "parting_N1–H2_Å": 1.42, "bonded": "N to 3 Ir; H to 1 Ir"}, "after": {"eV_against_the_top_on_the_structures_mesh": -0.61, "parting_N1–H2_Å": 2.38, "bonded": "N to 3 Ir; H to 1 Ir"}}, "at_the_top": {"bonds_to_the_slab_Å": {"N1–Ir(s)": [1.97, 1.98, 2.12], "H2–Ir(s)": [1.7]}, "bader_charge_e": -0.62, "bader_charges_e": {"N1": -0.75, "H2": 0.13}, "work_function_eV": {"the_layer_alone": 3.56, "with_it": 3.56}, "wavenumbers_cm-1": "1150i 345 432 544 577 1786", "to_the_nearest_spectators_Å": ["H2–N(l) 3.43", "N1–N(l) 4.03", "N1–N(l) 4.05"], "structure_Å": "N1 0.00 0.00 1.12; H2 -1.16 -0.71 1.53; Ir(s) -1.48 -0.88 -0.12; Ir(s) 1.27 -0.81 -0.16; Ir(s) -0.13 1.51 -0.16; N(l) -4.24 0.76 1.13; N(l) 2.67 3.02 1.13; N(l) 1.20 -3.87 1.15"}}, "run_times": ["a search for a fragment's layers with the learned potential PET-MAD (136 atoms): 1,955 s on 16 vCPUs (AMD EPYC).", "anneals by molecular dynamics, and relaxations with a learned potential, and not DFT (108 atoms): 122 s on one shared H100.", "relaxations with a learned potential, and not DFT (108 atoms): 1 s on one shared H100.", "rev-vdW-DF2 relaxation of a slab in our DFT code, 5 runs (108 atoms): 86 to 89 s each on 16 vCPUs (AMD EPYC).", "rev-vdW-DF2 single point on a slab in our DFT code, with a search for lower electronic states, 3 runs (108 to 110 atoms): 45 to 1,023 s each on 16 vCPUs (AMD EPYC, Intel Xeon).", "a search for a fragment's poses with the learned potential PET-MAD (98 atoms): 91 s on 16 vCPUs (AMD EPYC).", "a search for a step's saddles with the learned potential PET-MAD, 2 runs (98 to 110 atoms): 624 to 811 s each on 16 vCPUs (AMD EPYC, Intel Xeon).", "a search for a fragment's poses among spectators with the learned potential PET-MAD (110 atoms): 230 s on 16 vCPUs (Intel Xeon).", "rev-vdW-DF2 search for a saddle and its ends in our DFT code, with the learned potential PET-MAD choosing the steps (110 atoms): 986 s on 16 vCPUs (AMD EPYC).", "r²SCAN+rVV10 single point on a slab in our DFT code, with a search for lower electronic states, 2 runs (108 to 110 atoms): 196 to 271 s each on 16 vCPUs (AMD EPYC).", "optB88-vdW single point on a slab in our DFT code, with a search for lower electronic states, 2 runs (108 to 110 atoms): 63 to 116 s each on 16 vCPUs (AMD EPYC).", "RPBE single point on a slab in our DFT code, with a search for lower electronic states, 2 runs (108 to 110 atoms): 55 to 78 s each on 16 vCPUs (AMD EPYC, Intel Xeon).", "rev-vdW-DF2 force constants of an adsorbate by finite differences in our DFT code (110 atoms): 315 s on 16 vCPUs (AMD EPYC)."]}